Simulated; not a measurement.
{"formula": "Fe2Pt8Cu", "space_group": "C2/m", "property": "relaxed structure and formation energy", "method": {"name": "r²SCAN", "program": "our DFT code", "known_error": "On magnetic metals in our tests, it missed measured formation enthalpies by 0.08 eV per atom and volumes by 2% on average. Its competing phases and elements may have used any of our builds. Put on one zero, their energies agreed within 0.13 meV per atom in nine of ten, but about one magnetic run in fifty ended in another state."}, "notes": ["A learned potential took the relaxation's first steps, and DFT finished it. No distortion of lower symmetry was looked for, except any that an order of spins or orbitals brings, so the crystal may be unstable against one.", "The values with spin–orbit coupling rest on a further run, with no atom moved and the spins started along c. All the others leave it out. In our tests on six compounds, our DFT code and VASP differed by 0.01 eV per atom on average in the coupling's effect on the formation energy.", "The hull is built from a list of measured and predicted phases of these elements, in the same method. Most of those were relaxed by a learned potential and then loosely by DFT, which in a few left the potential's cell as it was.", "In our tests the cohesive energies of 22 transition metals missed by 0.4 eV per atom on average, and a compound carries its elements' errors in proportion.", "The states at the Fermi level are averaged over about 0.1 eV.", "A label such as Pt1 counts that element's sites, in the structure's order.", "The formation energy is relative to ferromagnetic bcc Fe, fcc Pt and fcc Cu.", "Our list of phases has no other structure of this formula, so none was compared.", "r²SCAN puts the magnetic metals Cr, Fe and Co too low in energy beside many of their compounds, so one that has been made can seem unstable, most of all where that element is among its competing phases. In our tests, the formation energies of CoSb, Co₂P, Zr₂Co, HfCo₂, FeGe, FeSi and Cr₃Si lay about 0.1 to 0.2 eV per atom above measured ones, but those of Pt's alloys with Cr or Fe (CrPt₃, FePt, FePt₃ and Fe₃Pt) lay about as far below.", "r²SCAN can give a metal moments that are too large, or that the real one lacks, and can choose the wrong order."], "values": {"formation_energy_eV_per_atom": -0.213, "energy_above_hull_meV_per_atom": 48, "cohesive_energy_eV_per_atom": 5.55, "band_gap_eV": 0.0, "states_at_fermi_level_per_eV_per_atom": 0.7, "unenhanced_sommerfeld_coefficient_mJ_per_K2_per_mol_of_atoms": 1.65, "density_g_per_cm3": 17.98, "volume_Å3_per_atom": 14.58, "magnetic_order": "ferromagnetic", "kind_of_order_is_decided_in_this_method": true, "net_moment_μB_per_formula_unit": 9.1, "formation_energy_with_spin_orbit_eV_per_atom": -0.197, "band_gap_with_spin_orbit_eV": 0.0, "states_at_fermi_level_with_spin_orbit_per_eV_per_atom": 0.71, "dimensions_of_bonding": 3, "is_polar": false, "nearest_neighbours_Å": {"Fe–Pt": 2.63, "Pt–Cu": 2.68}, "neighbours": {"Fe": "10 Pt at 2.63 to 2.75 Å and 2 Fe at 2.88 Å [cuboctahedron]", "Pt1": "3 Fe at 2.68 Å, 8 Pt at 2.70 to 2.91 Å and 1 Cu at 2.79 Å [cuboctahedron]", "Pt2": "3 Fe (1 at 2.63 and 2 at 2.75 Å), 1 Cu at 2.68 Å and 8 Pt at 2.72 to 2.76 Å [cuboctahedron]", "Pt3": "3 Fe (2 at 2.66 and 1 at 2.70 Å), 7 Pt at 2.70 to 2.84 Å and 2 Cu at 2.80 Å [cuboctahedron]", "Pt4": "1 Fe at 2.67 Å, 9 Pt at 2.72 to 2.84 Å and 2 Cu at 2.76 Å [cuboctahedron]", "Cu": "12 Pt at 2.68 to 2.80 Å [cuboctahedron]"}, "shortest_distances_of_other_pairs_Å": {"Fe–Cu": 3.81, "Cu–Cu": 3.9}, "lowest_mixture_of_other_formulas": [{"formula": "FePt3", "space_group": "Pm-3m", "share_of_atoms": 0.545, "formation_energy_eV_per_atom": -0.297, "structure_is_from": "the Materials Project"}, {"formula": "FePt6Cu", "space_group": "P4/mmm", "share_of_atoms": 0.364, "formation_energy_eV_per_atom": -0.224, "structure_is_from": "Alexandria"}, {"formula": "PtCu", "space_group": "R-3m", "share_of_atoms": 0.091, "formation_energy_eV_per_atom": -0.184, "structure_is_from": "the Materials Project"}], "energy_above_that_mixture_meV_per_atom": 48}, "structure": {"cell": {"a": 13.849, "b": 3.902, "c": 6.175, "beta": 106.06}, "sites": [["Fe", "4i", 0.2736, 0, 0.3509], ["Pt", "4i", 0.0987, 0, 0.4594], ["Pt", "4i", 0.1803, 0, 0.9171], ["Pt", "4i", 0.358, 0, 0.8014], ["Pt", "4i", 0.4538, 0, 0.2714], ["Cu", "2a", 0, 0, 0]], "relaxed_in": "r²SCAN", "before_relaxation": {"source": "a calculated one from the Alexandria database", "space_group": "C2/m", "cell": {"a": 14.023, "b": 3.909, "c": 6.207, "beta": 105.62}, "sites": [["Fe", "4i", 0.2728, 0, 0.3549], ["Pt", "4i", 0.0981, 0, 0.4578], ["Pt", "4i", 0.181, 0, 0.9146], ["Pt", "4i", 0.3588, 0, 0.8042], ["Pt", "4i", 0.4535, 0, 0.2717], ["Cu", "2a", 0, 0, 0]]}}, "run_times": {"relaxation_and_ground_state": ["The learned potential PET-OMat, first guess at the structure, which DFT may not use (11 atoms): 10 s on 4 vCPUs (AMD EPYC).", "Our DFT code, r²SCAN single point, 2 runs (11 atoms): 23 s (225 k-points, light settings) and 25 s (72 k-points, spin-polarised) on 4 vCPUs (Intel Xeon).", "Our DFT code, r²SCAN single point, 21 runs (spin-polarised): from 7 s (11 atoms, 225 k-points, light settings) to 65 s (22 atoms, 144 k-points, light settings) on 16 vCPUs, summing to 8.6 min.", "Our DFT code, r²SCAN relaxation, 2 runs (spin-polarised, 5 steps): 15 s (11 atoms, 240 k-points) and 29 s (22 atoms, 120 k-points) on 16 vCPUs (AMD EPYC).", "Our DFT code, r²SCAN single point with band energies (11 atoms, 588 k-points, bands at 404 k-points, spin-polarised): 32 s on 16 vCPUs (AMD EPYC).", "Our DFT code, r²SCAN single point with density of states (11 atoms, 135 k-points, 1,080-point k-mesh for the density of states, spin-polarised): 11 s on 16 vCPUs (AMD EPYC).", "Our DFT code, r²SCAN+SOC single point with density of states (11 atoms, 135 k-points, 1,080-point k-mesh for the density of states): 2.5 min on 16 vCPUs (Intel Xeon).", "Together these used 3.4 vCPU-hours."]}}